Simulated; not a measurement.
{"material": "P2₁/m TaSe₃(10-1) on P6₃/mmc Ru(0001)", "family": "joints between two conductors", "design": {"substrate": "Ru", "film": "TaSe3", "fit": 1}, "method": "One abrupt interface between two stoichiometric slabs in vacuum, at 0 K, with the film strained to the substrate. Indices are on the axes of each space group's standard setting. Each crystal was relaxed beforehand in r²SCAN+rVV10 in VASP. The learned potential PET-MAD ranked its faces and endings, and with D3 chose the arrangement, and but for magnetic metals and some other magnets set the film's thinning and inner displacements and each slab's far face, which DFT holds as they are. r²SCAN+rVV10 in our DFT code (PAW, 480 eV, dipole correction) relaxed up to 6 Å on each side of the interface, and the same atoms of each slab alone, for up to three pairs of endings. The values are those of the pair with the highest work of separation less the cost of its two cuts, which is the potential's less what the bare slabs gain in DFT.", "check_against_measurements": {"summary": "The works were compared with published values for 30 pairs. The 6 pairs of solid elements, whose values rest on estimated surface energies, were 0.27 J/m² off (root mean square), but the 24 of a metal on a carbide, nitride or boride, mostly measured as liquid drops and then raised by 28% (the median by which the solid metals' calculated surface energies exceed their liquids' measured surface tensions), were 1.3 J/m² too high on average, and their differences hardly beat predicting none (1.15 against 1.26 J/m²). The work functions of 41 faces, nearly all of elements, were 0.31 eV off, and 0.11 eV too low on average. Works between other compounds, and the distance, are unchecked. About a fifth of the library was added after this comparison: most of its magnets, ordered alloys and semimetals, every crystal of over 24 atoms, and those with Pr, Nd or a noble gas.", "properties": {"work of separation": {"bar": "missed, with an error in a change of 1.18 J/m², against a bar of 0.45 and 1.44 for predicting no change", "least_change_taken_as_resolved": "1.45 J/m²"}, "contact potential": {"bar": "missed, with an error in a change of 0.41 eV, against a bar of 0.30 and 0.82 for predicting no change", "least_change_taken_as_resolved": "0.45 eV"}}}, "warnings": ["Nothing tests how far the two crystals would react in time, or whether this interface could be grown. Other faces, endings or oxygen contents can give very different values."], "substrate": {"formula": "Ru", "space_group": "P6_3/mmc", "lattice_lengths_A": [2.699, 2.699, 4.267], "face": "(0001)", "cells_in_the_ending": 1, "outer_planes_before_relaxing": "Ru, Ru at 2.1 Å", "bare_work_function_eV": 5.14}, "film": {"formula": "TaSe3", "space_group": "P2_1/m", "lattice_lengths_A": [9.876, 3.516, 10.539], "face": "(10-1)", "cells_in_the_ending": 1, "outer_planes_before_relaxing": "Se, Se at 0.4 Å, Se at 1.1 Å, Ta at 1.7 Å", "on_the_relaxed_bare_face": "each element's outermost atom lies at a depth of 0.0 Å for Se and 1.6 Å for Ta", "note": "The lattice lengths are the unstrained crystal's, and the bare levels the strained film's.", "bare_work_function_eV": 5.26}, "fit": "2 cells of TaSe₃(10-1) on 14 of Ru(0001), with [010] along [5-4-10], in 88.3 Å² and 148 atoms; the film is strained by +1.6% and +1.3% in the plane and −1.0% along its normal", "values": {"work_of_separation_J_per_m2": 1.44, "shortest_distance_across_A": 2.37, "contact_potential_eV": 0.12}, "standard_errors": {}, "definitions": {"work_of_separation_J_per_m2": "The energy to part the interface into two relaxed slabs, with the film still strained.", "shortest_distance_across_A": "The shortest distance between an atom of the substrate and one of the film.", "contact_potential_eV": "The film's work function less the substrate's, on the bare faces that join."}, "search": ["the learned potential PET-MAD, with D3's dispersion, relaxed 32 placings, and has a work of separation of 1.56 J/m² for this one", "Ru ends, before relaxing and in one cell of its face, in Ru, Ru at 2.1 Å", "TaSe₃ ends, before relaxing and in one cell of its face, in Se, Se at 0.4 Å, Se at 1.1 Å, Ta at 1.7 Å"], "other_endings": [], "bonding": "shortest distance across 2.37 Å (Se–Ru, the film's atom first); contacts within 1.17 times their covalent radii and 0.7 Å of both atoms' shortest: Se–Ru 19.2 per nm² at 2.37–3.11 Å", "structure": {"cell_A": [[-1.35, 7.013, 0.0], [-12.146, -2.338, 0.0], [0.0, 0.0, 40.32]], "symbols": "Ru Ru Ru Ru Ru Ru Ru Ru Ru Ru Ru Ru Ru Ru Ru Ru Ru Ru Ru Ru Ru Ru Ru Ru Ru Ru Ru Ru Ru Ru Ru Ru Ru Ru Ru Ru Ru Ru Ru Ru Ru Ru Ru Ru Ru Ru Ru Ru Ru Ru Ru Ru Ru Ru Ru Ru Ru Ru Ru Ru Ru Ru Ru Ru Ru Ru Ru Ru Ru Ru Ru Ru Ru Ru Ru Ru Ru Ru Ru Ru Ru Ru Ru Ru Se Se Se Ta Se Se Ta Se Se Ta Se Se Ta Se Se Se Se Se Se Ta Se Se Ta Se Se Ta Se Se Ta Se Se Se Se Se Se Ta Se Se Ta Se Se Ta Se Se Ta Se Se Se Se Se Se Ta Se Se Ta Se Se Ta Se Se Ta Se Se Se", "substrate_atoms": 84, "positions_from_the_learned_potential_A": [[-10.8, 1.56, 6.66], [-9.45, 0.78, 8.71], [-10.8, 1.56, 10.86], [-9.44, 0.78, 12.98], [-10.79, 1.54, 15.08], [-9.45, 0.76, 17.26], [-12.15, 3.89, 6.66], [-10.8, 3.12, 8.71], [-12.15, 3.89, 10.86], [-10.79, 3.12, 12.98], [-12.15, 3.89, 15.11], [-10.74, 3.05, 17.14], [-8.1, 1.56, 6.66], [-6.75, 0.78, 8.71], [-8.1, 1.56, 10.86], [-6.74, 0.78, 12.99], [-8.08, 1.54, 15.14], [-6.72, 0.79, 17.33], [-9.45, 3.89, 6.66], [-8.1, 3.12, 8.71], [-9.45, 3.89, 10.86], [-8.09, 3.11, 12.99], [-9.43, 3.9, 15.12], [-8.1, 3.14, 17.16], [-9.45, -0.78, 6.66], [-8.1, -1.56, 8.71], [-9.45, -0.78, 10.86], [-8.09, -1.55, 12.98], [-9.44, -0.77, 15.14], [-9.43, 5.41, 17.21], [-5.4, 1.56, 6.66], [-4.05, 0.78, 8.71], [-5.4, 1.56, 10.86], [-4.05, 0.77, 12.99], [-5.39, 1.55, 15.17], [-3.99, 0.8, 17.2], [-6.75, 3.89, 6.66], [-5.4, 3.12, 8.71], [-6.75, 3.89, 10.86], [-5.4, 3.11, 12.99], [-6.73, 3.89, 15.15], [-5.37, 3.1, 17.21], [-6.75, -0.78, 6.66], [-6.75, 5.45, 8.71], [-6.75, -0.78, 10.86], [-6.75, 5.46, 13.0], [-6.75, -0.76, 15.17], [-6.72, 5.43, 17.21], [-2.7, 1.56, 6.66], [-1.35, 0.78, 8.71], [-2.7, 1.56, 10.86], [-1.35, 0.77, 12.96], [-2.69, 1.56, 15.11], [-1.37, 0.77, 17.17], [-4.05, 3.89, 6.66], [-2.7, 3.12, 8.71], [-4.05, 3.89, 10.86], [-2.71, 3.12, 12.97], [-4.05, 3.9, 15.15], [-2.67, 3.11, 17.16], [-5.4, 6.23, 6.66], [-4.05, 5.45, 8.71], [-5.4, 6.23, 10.86], [-4.06, 5.45, 12.99], [-5.39, 6.22, 15.17], [-4.03, 5.44, 17.26], [-12.15, -0.78, 6.66], [-10.8, -1.56, 8.71], [-12.15, -0.78, 10.86], [-10.79, -1.56, 12.97], [-12.14, -0.81, 15.09], [-10.78, -1.57, 17.21], [-1.35, 3.89, 6.66], [-12.15, 0.78, 8.71], [-1.35, 3.89, 10.86], [-12.15, 0.78, 12.97], [-1.39, 3.91, 15.08], [-12.22, 0.73, 17.08], [-2.7, 6.23, 6.66], [-1.35, 5.45, 8.71], [-2.7, 6.23, 10.86], [-1.35, 5.46, 12.96], [-2.72, 6.22, 15.13], [-1.4, 5.43, 17.16], [-12.0, -1.69, 33.66], [-2.29, 0.17, 33.22], [-4.89, -0.34, 32.49], [-1.78, 5.73, 31.96], [-11.25, 3.91, 31.56], [-7.55, -0.84, 31.48], [-6.76, 4.76, 30.77], [-3.96, 5.3, 30.37], [-0.3, 0.56, 30.06], [-9.66, -1.24, 29.66], [-8.87, 4.36, 28.93], [-5.16, -0.39, 28.88], [-2.49, 0.12, 28.47], [-11.54, 3.86, 27.94], [-2.0, 5.7, 27.22], [-4.41, 5.17, 26.78], [-6.49, -0.58, 25.57], [-8.91, -1.11, 25.13], [-11.5, -1.61, 24.41], [-8.41, 4.47, 23.89], [-5.77, 4.97, 23.37], [-2.18, 0.2, 23.53], [-1.37, 5.8, 22.87], [-10.65, 4.02, 22.33], [-6.95, -0.72, 21.91], [-4.14, -0.18, 21.53], [-3.3, 5.43, 20.97], [-12.0, -1.7, 21.01], [-9.36, -1.34, 20.33], [-5.57, 5.11, 19.43], [-8.62, 4.39, 19.32], [-12.03, 3.75, 19.01], [-12.68, 1.81, 33.66], [-2.96, 3.68, 33.22], [-5.57, 3.17, 32.49], [-1.11, 2.22, 31.96], [-10.58, 0.4, 31.56], [-8.23, 2.66, 31.48], [-6.09, 1.25, 30.77], [-3.29, 1.79, 30.37], [-0.98, 4.06, 30.06], [-10.33, 2.27, 29.66], [-8.2, 0.85, 28.93], [-5.83, 3.12, 28.88], [-3.16, 3.63, 28.47], [-10.87, 0.35, 27.94], [-1.33, 2.19, 27.22], [-3.73, 1.66, 26.78], [-7.16, 2.93, 25.57], [-9.58, 2.4, 25.13], [-12.17, 1.89, 24.41], [-7.74, 0.96, 23.89], [-5.13, 1.47, 23.34], [-2.86, 3.69, 23.53], [-0.69, 2.3, 22.85], [-9.94, 0.51, 22.24], [-7.64, 2.81, 21.9], [-4.84, 3.35, 21.51], [-2.69, 1.94, 20.87], [-12.64, 1.82, 21.03], [-10.04, 2.45, 20.34], [-5.1, 1.44, 19.37], [-8.15, 0.81, 19.35], [-11.05, 0.32, 19.09]], "relaxed_positions_A": [[-10.8, 1.56, 6.66], [-9.45, 0.78, 8.71], [-10.8, 1.56, 10.86], [-9.44, 0.78, 13.01], [-10.8, 1.55, 15.09], [-9.45, 0.78, 17.26], [-12.15, 3.89, 6.66], [-10.8, 3.12, 8.71], [-12.15, 3.89, 10.86], [-10.79, 3.13, 13.0], [-12.15, 3.89, 15.11], [-10.73, 3.05, 17.16], [-8.1, 1.56, 6.66], [-6.75, 0.78, 8.71], [-8.1, 1.56, 10.86], [-6.74, 0.78, 13.02], [-8.08, 1.54, 15.12], [-6.73, 0.8, 17.31], [-9.45, 3.89, 6.66], [-8.1, 3.12, 8.71], [-9.45, 3.89, 10.86], [-8.09, 3.13, 13.01], [-9.45, 3.9, 15.13], [-8.11, 3.14, 17.16], [-9.45, -0.78, 6.66], [-8.1, -1.56, 8.71], [-9.45, -0.78, 10.86], [-8.09, -1.55, 12.99], [-9.45, -0.77, 15.14], [-9.44, 5.41, 17.2], [-5.4, 1.56, 6.66], [-4.05, 0.78, 8.71], [-5.4, 1.56, 10.86], [-4.05, 0.78, 13.01], [-5.39, 1.57, 15.16], [-4.0, 0.79, 17.19], [-6.75, 3.89, 6.66], [-5.4, 3.12, 8.71], [-6.75, 3.89, 10.86], [-5.4, 3.13, 13.0], [-6.74, 3.89, 15.15], [-5.38, 3.12, 17.19], [-6.75, -0.78, 6.66], [-6.75, 5.45, 8.71], [-6.75, -0.78, 10.86], [-6.75, 5.46, 13.01], [-6.75, -0.75, 15.17], [-6.73, 5.45, 17.19], [-2.7, 1.56, 6.66], [-1.35, 0.78, 8.71], [-2.7, 1.56, 10.86], [-1.36, 0.78, 12.99], [-2.69, 1.56, 15.13], [-1.39, 0.77, 17.17], [-4.05, 3.89, 6.66], [-2.7, 3.12, 8.71], [-4.05, 3.89, 10.86], [-2.71, 3.12, 12.99], [-4.05, 3.9, 15.14], [-2.67, 3.13, 17.16], [-5.4, 6.23, 6.66], [-4.05, 5.45, 8.71], [-5.4, 6.23, 10.86], [-4.06, 5.46, 13.01], [-5.4, 6.23, 15.16], [-4.06, 5.44, 17.23], [-12.15, -0.78, 6.66], [-10.8, -1.56, 8.71], [-12.15, -0.78, 10.86], [-10.79, -1.55, 13.0], [-12.15, -0.82, 15.11], [-10.79, -1.56, 17.23], [-1.35, 3.89, 6.66], [-12.15, 0.78, 8.71], [-1.35, 3.89, 10.86], [-12.15, 0.78, 12.99], [-1.38, 3.91, 15.1], [-12.22, 0.72, 17.08], [-2.7, 6.23, 6.66], [-1.35, 5.45, 8.71], [-2.7, 6.23, 10.86], [-1.35, 5.47, 12.99], [-2.72, 6.23, 15.14], [-1.41, 5.43, 17.16], [-11.99, -1.74, 33.71], [-2.27, 0.13, 33.26], [-4.88, -0.38, 32.54], [-1.77, 5.69, 32.01], [-11.23, 3.86, 31.61], [-7.54, -0.89, 31.53], [-6.75, 4.72, 30.81], [-3.94, 5.25, 30.42], [-0.28, 0.52, 30.1], [-9.64, -1.28, 29.71], [-8.85, 4.32, 28.97], [-5.14, -0.43, 28.93], [-2.47, 0.08, 28.51], [-11.52, 3.82, 27.99], [-1.98, 5.66, 27.27], [-4.39, 5.13, 26.83], [-6.47, -0.62, 25.61], [-8.89, -1.15, 25.17], [-11.48, -1.65, 24.46], [-8.39, 4.43, 23.94], [-5.75, 4.92, 23.46], [-2.13, 0.17, 23.6], [-1.33, 5.76, 22.9], [-10.64, 3.97, 22.35], [-6.92, -0.76, 21.97], [-4.12, -0.25, 21.65], [-3.27, 5.37, 21.05], [-11.99, -1.74, 21.03], [-9.38, -1.4, 20.32], [-5.57, 5.25, 19.45], [-8.64, 4.34, 19.35], [-12.06, 3.72, 19.01], [-12.66, 1.77, 33.71], [-2.95, 3.64, 33.26], [-5.55, 3.13, 32.54], [-1.09, 2.18, 32.01], [-10.56, 0.36, 31.61], [-8.21, 2.62, 31.53], [-6.07, 1.21, 30.81], [-3.27, 1.75, 30.42], [-0.96, 4.02, 30.1], [-10.31, 2.22, 29.71], [-8.18, 0.81, 28.97], [-5.81, 3.07, 28.93], [-3.15, 3.59, 28.51], [-10.85, 0.31, 27.99], [-1.31, 2.15, 27.27], [-3.72, 1.62, 26.83], [-7.14, 2.89, 25.61], [-9.56, 2.36, 25.17], [-12.15, 1.85, 24.46], [-7.72, 0.92, 23.94], [-5.11, 1.45, 23.39], [-2.81, 3.65, 23.59], [-0.65, 2.26, 22.87], [-9.93, 0.46, 22.26], [-7.62, 2.78, 21.95], [-4.81, 3.33, 21.58], [-2.71, 1.86, 20.92], [-12.64, 1.78, 21.03], [-10.04, 2.38, 20.34], [-5.13, 1.63, 19.26], [-8.13, 0.72, 19.39], [-11.07, 0.29, 19.1]], "largest_force_eV_per_A": 0.053}, "run_times": ["structure search with the learned potential PET-MAD and D3 (148 atoms): 173 s on 16 vCPUs (Intel Xeon).", "r²SCAN+rVV10 relaxation of a slab in our DFT code, 3 runs (64 to 148 atoms): 49 to 297 s each on 16 vCPUs (AMD EPYC).", "r²SCAN+rVV10 single point of a slab in our DFT code (148 atoms): 513 s on 60 vCPUs (Intel Xeon).", "r²SCAN+rVV10 single point of a slab in our DFT code, 2 runs (64 to 84 atoms): 43 to 135 s each on 16 vCPUs (AMD EPYC, Intel Xeon)."]}